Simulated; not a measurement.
{"material": "Cr₃Ga on F-terminated diamond(110)", "family": "contacts to diamond", "design": {"semiconductor": "diamond", "face": "(110)", "contact": "Cr3Ga", "termination": "F"}, "name": "Cr₃Ga on F-terminated diamond(110)", "semiconductor": "diamond", "semiconductor_face": "(110)", "contact": "Cr3Ga", "contact_structure": "relaxed from COD 1524415", "contact_space_group": "Pm-3n", "spin": "none, so any magnetic order is left out", "terminating_element": "F", "segregated_element": null, "method": "Periodic cells of alternating semiconductor and contact, each with two interfaces and its own orientation of the contact, which takes the strain. The learned potential PET-MAD chose each cell's endings and arrangement. Our DFT code then relaxed all but the semiconductor's middle in r²SCAN (PAW, 480 eV). A barrier joins r²SCAN's Fermi level to the bulk's HSE06 band edges through the electrostatic potential in that middle, with spin–orbit coupling in the valence edge. It and the interface energy are means of the cell's two interfaces. The interface energy is against the bulk semiconductor and the strained contact, whose strain energy is the learned potential's, at the chemical potentials given, which are in the middle of any range that is left free, and against the pure element for any added atoms. That with no reservoir has each cell at the potentials that favour it least, of those that the two crystals allow. A relaxation has settled once its forces are under 0.12 eV/Å and the next step promises under 0.03 eV, or once they are under 0.35 eV/Å and two steps have gained under 0.03 eV.", "check_against_measurements": {"summary": "This method failed its comparison with measurements on such contacts. Against published hole barriers of 38 contacts on bare or terminated diamond, it was 0.62 eV off (root mean square), and 0.31 eV too high on average. The difference between two contacts or terminations was 0.66 eV off, which ties with the 0.67 eV of predicting none. Compounds and interface energies are unchecked. That comparison came before terminated faces were made to keep their order, and a rerun of most of those cases was no better. The calculated gap is 5.30 eV, against a measured 5.47 (as quoted by Baumann and Nemanich, Journal of Applied Physics 83, 2072, 1998). So these values are this method's, and aren't known to be a real contact's.", "properties": {}}, "notes": ["with one cell, the barrier is that of the arrangement found, and another search could give a different one", "the interface energy includes the added atoms' binding, against their own gas or crystal, so it can be negative", "every interface is clean and at 0 K; the search lets the outer 3 to 4 Å of each crystal mix, which for a reactive metal can take up most or all of the contact, as that may be only 11 Å thick", "the search is short and can miss the lowest arrangement, and the barriers have no image lowering or band bending", "the k-mesh is shifted to leave out the zone's centre, so states at a band's very edge aren't sampled; a negative barrier means that the Fermi level lies in the band, and its size is rough", "VASP supplied the band edges' small steps from the k-mesh to the true extrema, and the spin–orbit shift", "each face has one terminating atom for each of its outer atoms, and the search favoured arrangements that keep that layer on it under the contact"], "electron_barrier_eV": 0.74, "hole_barrier_eV": 4.56, "hse06_band_gap_eV": 5.3, "interface_energy_J_per_m2": -2.76, "interface_energy_with_no_reservoir_J_per_m2": -2.7, "values_are": "means over the cells", "cells_without_a_result": 0, "barrier_standard_error_eV": 0.23, "barrier_standard_error_is": "from the 0.23 eV by which such a contact's cells usually scatter", "chemical_potentials_against_the_elements_eV": {"C": 0.0, "Cr": -0.03, "Ga": -0.1}, "cells": [{"contact_face": "(110)", "contact_strains_percent": [-4.2, -4.2], "area_angstrom2": 26.9, "formula": "C90Cr24F12Ga10", "electron_barrier_eV": 0.74, "hole_barrier_eV": 4.56, "interface_energy_J_per_m2": -2.76, "k_mesh": [6, 4, 1], "largest_force_eV_per_angstrom": 0.215, "relaxation_settled": true, "thickest_mixed_layer_angstrom": 0.0, "contact_atoms": 34, "contact_atoms_over_3.6_angstrom_from_the_semiconductors": 34, "structure_from_the_learned_potential": {"lattice_angstrom": [[2.518, 3.561, 0.0], [-5.035, 3.561, 0.0], [2.496, -1.208, 39.412]], "species": ["Cr", "Cr", "Cr", "Cr", "Cr", "Cr", "Ga", "Ga", "F", "F", "F", "F", "F", "F", "C", "C", "C", "C", "C", "C", "C", "C", "C", "C", "C", "C", "C", "C", "C", "C", "C", "C", "C", "C", "C", "C", "C", "C", "C", "C", "C", "C", "C", "C", "C", "C", "C", "C", "C", "C", "C", "C", "C", "C", "C", "C", "C", "C", "C", "C", "C", "C", "C", "C", "C", "C", "C", "C", "C", "C", "C", "C", "C", "C", "C", "C", "C", "C", "C", "C", "C", "C", "C", "C", "C", "C", "C", "C", "C", "C", "C", "C", "C", "C", "C", "C", "C", "C", "C", "C", "C", "C", "C", "C", "F", "F", "F", "F", "F", "F", "Ga", "Ga", "Cr", "Cr", "Cr", "Cr", "Cr", "Cr", "Ga", "Ga", "Cr", "Cr", "Cr", "Cr", "Cr", "Cr", "Ga", "Ga", "Cr", "Cr", "Cr", "Cr", "Cr", "Cr", "Ga", "Ga"], "cartesian_positions_angstrom": [[-1.224, 2.393, -16.114], [1.237, 3.323, -16.112], [-1.249, 6.418, -15.381], [-2.509, 4.633, -15.382], [0.028, 1.505, -14.571], [-0.017, 4.214, -14.577], [-3.099, 6.388, -13.602], [-1.916, 2.884, -13.592], [-1.259, 4.863, -10.635], [-2.502, 3.144, -10.646], [-2.531, 6.705, -10.649], [-0.006, 3.14, -10.626], [-3.775, 4.838, -10.612], [-1.269, 1.286, -10.616], [-1.262, 5.373, -9.381], [-2.527, 6.205, -9.386], [-2.518, 2.648, -9.378], [-0.005, 2.638, -9.372], [-1.266, 1.805, -9.368], [1.255, 1.807, -9.372], [-2.52, 3.576, -8.177], [-1.26, 4.443, -8.178], [-5.039, 3.573, -8.184], [-0.004, 3.57, -8.176], [1.255, 4.439, -8.171], [-3.781, 4.437, -8.176], [-1.26, 5.345, -6.916], [-1.262, 1.779, -6.916], [-2.521, 6.23, -6.921], [-0.005, 2.667, -6.916], [-2.516, 2.672, -6.916], [-3.779, 5.341, -6.919], [-1.257, 4.451, -5.658], [-0.001, 3.563, -5.66], [1.257, 4.449, -5.662], [-2.518, 7.122, -5.66], [-2.516, 3.566, -5.657], [-3.777, 4.449, -5.659], [0.001, 2.67, -4.404], [-1.259, 1.78, -4.402], [-1.256, 5.344, -4.4], [-2.518, 6.228, -4.402], [-2.517, 2.672, -4.4], [1.259, 1.78, -4.401], [-2.518, 3.561, -3.147], [-1.259, 4.451, -3.147], [-2.518, 7.121, -3.147], [-3.777, 4.451, -3.147], [0.0, 3.561, -3.147], [-1.259, 0.89, -3.147], [-1.259, 5.341, -1.888], [-2.518, 2.67, -1.888], [-3.777, 5.341, -1.888], [-2.518, 6.231, -1.888], [-1.259, 1.78, -1.888], [0.0, 2.67, -1.888], [-2.518, 3.561, -0.629], [-1.259, 4.451, -0.629], [-2.518, 7.121, -0.629], [-3.777, 4.451, -0.629], [0.0, 3.561, -0.629], [1.259, 4.451, -0.629], [-1.259, 5.341, 0.629], [-2.518, 2.67, 0.629], [-3.777, 5.341, 0.629], [-2.518, 6.231, 0.629], [-1.259, 1.78, 0.629], [0.0, 2.67, 0.629], [-2.518, 3.561, 1.888], [-1.259, 4.451, 1.888], [-2.518, 7.121, 1.888], [-3.777, 4.451, 1.888], [0.0, 3.561, 1.888], [1.259, 4.451, 1.888], [-1.259, 5.341, 3.147], [-2.518, 2.67, 3.147], [-3.777, 5.341, 3.147], [-2.518, 6.231, 3.147], [-1.259, 1.78, 3.147], [0.0, 2.67, 3.147], [-3.779, 4.45, 4.402], [-1.258, 4.45, 4.404], [-0.002, 3.562, 4.399], [-0.0, -0.002, 4.403], [-2.519, 3.562, 4.402], [1.258, 4.448, 4.402], [-1.263, 5.346, 5.663], [1.258, 1.781, 5.658], [-0.004, 2.667, 5.652], [-2.521, 2.67, 5.659], [-2.52, 6.228, 5.658], [-1.264, 1.784, 5.659], [-2.52, 3.571, 6.917], [-0.003, 3.572, 6.911], [-0.004, 0.016, 6.916], [1.256, 4.435, 6.918], [-3.776, 4.436, 6.92], [-1.263, 4.432, 6.924], [-1.264, 1.81, 8.113], [-0.003, 2.642, 8.104], [-2.519, 2.644, 8.112], [1.255, 1.811, 8.117], [-2.522, 6.211, 8.124], [-1.26, 5.374, 8.122], [-0.009, 3.183, 9.34], [-2.516, 3.181, 9.35], [-1.262, 1.325, 9.377], [-2.53, 6.73, 9.37], [-3.788, 4.876, 9.385], [-1.263, 4.887, 9.391], [0.653, 1.622, 12.286], [-0.677, 5.236, 12.287], [-1.293, 3.002, 13.273], [1.267, 3.858, 13.274], [-3.787, 3.433, 14.072], [-2.536, 5.209, 14.074], [-0.042, 2.117, 14.805], [0.011, 4.749, 14.811], [1.878, 3.43, 15.74], [-1.904, 3.432, 15.743], [-3.791, 4.767, 16.598], [-1.273, 5.656, 16.599], [-1.273, 1.649, 17.391], [-0.014, 3.43, 17.391], [-2.527, 6.543, 18.182], [-2.537, 3.88, 18.182], [-0.643, 5.211, 19.054], [0.615, 1.65, 19.054], [-1.268, 2.982, 19.924], [1.239, 3.879, 19.925], [-3.79, 3.43, 20.716], [-2.533, 5.21, 20.716], [-0.015, 4.767, 21.509], [-0.013, 2.094, 21.508], [1.873, 3.432, 22.365], [-1.9, 3.429, 22.368]]}, "structure_relaxed_in_r2scan": {"lattice_angstrom": [[2.518, 3.561, 0.0], [-5.035, 3.561, 0.0], [2.507, -1.205, 39.754]], "species": ["Cr", "Cr", "Cr", "Cr", "Cr", "Cr", "Ga", "Ga", "F", "F", "F", "F", "F", "F", "C", "C", "C", "C", "C", "C", "C", "C", "C", "C", "C", "C", "C", "C", "C", "C", "C", "C", "C", "C", "C", "C", "C", "C", "C", "C", "C", "C", "C", "C", "C", "C", "C", "C", "C", "C", "C", "C", "C", "C", "C", "C", "C", "C", "C", "C", "C", "C", "C", "C", "C", "C", "C", "C", "C", "C", "C", "C", "C", "C", "C", "C", "C", "C", "C", "C", "C", "C", "C", "C", "C", "C", "C", "C", "C", "C", "C", "C", "C", "C", "C", "C", "C", "C", "C", "C", "C", "C", "C", "C", "F", "F", "F", "F", "F", "F", "Ga", "Ga", "Cr", "Cr", "Cr", "Cr", "Cr", "Cr", "Ga", "Ga", "Cr", "Cr", "Cr", "Cr", "Cr", "Cr", "Ga", "Ga", "Cr", "Cr", "Cr", "Cr", "Cr", "Cr", "Ga", "Ga"], "cartesian_positions_angstrom": [[-1.227, 2.391, -16.301], [1.224, 3.329, -16.299], [-1.261, 6.421, -15.598], [-2.52, 4.64, -15.598], [0.007, 1.518, -14.757], [-0.008, 4.199, -14.755], [-3.103, 6.386, -13.871], [-1.935, 2.891, -13.873], [-1.255, 4.89, -10.639], [-2.516, 3.167, -10.606], [-2.517, 6.734, -10.605], [0.0, 3.164, -10.607], [-3.774, 4.883, -10.636], [-1.259, 1.322, -10.632], [-1.257, 5.371, -9.383], [-2.516, 6.205, -9.372], [-2.516, 2.644, -9.371], [0.001, 2.643, -9.373], [-1.258, 1.808, -9.38], [1.261, 1.809, -9.383], [-2.515, 3.572, -8.176], [-1.256, 4.438, -8.182], [-5.034, 3.573, -8.176], [0.001, 3.571, -8.177], [1.259, 4.436, -8.18], [-3.774, 4.437, -8.182], [-1.259, 5.341, -6.922], [-1.26, 1.781, -6.923], [-2.518, 6.232, -6.92], [-0.0, 2.67, -6.92], [-2.519, 2.671, -6.92], [-3.776, 5.341, -6.922], [-1.262, 4.45, -5.664], [-0.002, 3.56, -5.663], [1.256, 4.452, -5.665], [-2.52, 7.122, -5.663], [-2.52, 3.559, -5.663], [-3.778, 4.452, -5.663], [-0.002, 2.67, -4.406], [-1.26, 1.78, -4.406], [-1.26, 5.341, -4.406], [-2.519, 6.232, -4.406], [-2.519, 2.67, -4.404], [1.258, 1.782, -4.405], [-2.518, 3.561, -3.147], [-1.259, 4.451, -3.147], [-2.518, 7.121, -3.147], [-3.777, 4.451, -3.147], [0.0, 3.561, -3.147], [-1.259, 0.89, -3.147], [-1.259, 5.341, -1.888], [-2.518, 2.67, -1.888], [-3.777, 5.341, -1.888], [-2.518, 6.231, -1.888], [-1.259, 1.78, -1.888], [0.0, 2.67, -1.888], [-2.518, 3.561, -0.629], [-1.259, 4.451, -0.629], [-2.518, 7.121, -0.629], [-3.777, 4.451, -0.629], [0.0, 3.561, -0.629], [1.259, 4.451, -0.629], [-1.259, 5.341, 0.629], [-2.518, 2.67, 0.629], [-3.777, 5.341, 0.629], [-2.518, 6.231, 0.629], [-1.259, 1.78, 0.629], [0.0, 2.67, 0.629], [-2.518, 3.561, 1.888], [-1.259, 4.451, 1.888], [-2.518, 7.121, 1.888], [-3.777, 4.451, 1.888], [0.0, 3.561, 1.888], [1.259, 4.451, 1.888], [-1.259, 5.341, 3.147], [-2.518, 2.67, 3.147], [-3.777, 5.341, 3.147], [-2.518, 6.231, 3.147], [-1.259, 1.78, 3.147], [0.0, 2.67, 3.147], [-3.776, 4.452, 4.405], [-1.258, 4.451, 4.405], [0.001, 3.56, 4.406], [0.002, 0.001, 4.405], [-2.517, 3.562, 4.405], [1.259, 4.451, 4.405], [-1.259, 5.341, 5.661], [1.26, 1.78, 5.663], [0.0, 2.669, 5.664], [-2.518, 2.67, 5.662], [-2.517, 6.231, 5.664], [-1.259, 1.78, 5.662], [-2.516, 3.572, 6.921], [-0.001, 3.573, 6.92], [0.001, 0.013, 6.922], [1.259, 4.437, 6.917], [-3.775, 4.437, 6.917], [-1.259, 4.439, 6.916], [-1.26, 1.806, 8.112], [0.001, 2.64, 8.116], [-2.519, 2.642, 8.121], [1.26, 1.805, 8.111], [-2.519, 6.203, 8.121], [-1.26, 5.367, 8.113], [0.003, 3.136, 9.363], [-2.52, 3.137, 9.37], [-1.257, 1.285, 9.347], [-2.517, 6.696, 9.372], [-3.778, 4.838, 9.346], [-1.266, 4.844, 9.35], [0.663, 1.628, 12.468], [-0.686, 5.253, 12.469], [-1.277, 2.999, 13.347], [1.254, 3.88, 13.345], [-3.788, 3.44, 14.188], [-2.53, 5.217, 14.188], [-0.046, 2.127, 14.892], [0.022, 4.749, 14.892], [1.871, 3.441, 15.83], [-1.895, 3.434, 15.831], [-3.785, 4.77, 16.713], [-1.274, 5.665, 16.713], [-1.271, 1.657, 17.489], [-0.012, 3.436, 17.489], [-2.518, 6.544, 18.272], [-2.541, 3.889, 18.272], [-0.641, 5.216, 19.168], [0.617, 1.656, 19.168], [-1.259, 2.983, 20.065], [1.235, 3.889, 20.066], [-3.789, 3.436, 20.848], [-2.53, 5.216, 20.848], [-0.009, 4.768, 21.624], [-0.015, 2.102, 21.625], [1.882, 3.431, 22.51], [-1.906, 3.439, 22.508]]}}], "notes_on_the_results": {"notes": ["the search could add or remove atoms at the chemical potentials given, as if from a reservoir, and the interface energy includes what that gained; had the two crystals been their only source, with pure elements left over, the same cells would give −2.70 J/m², or less if those elements reacted in turn"]}, "run_times": ["structure search with the learned potential PET-MAD (136 atoms): 992 s on 16 vCPUs (Intel Xeon).", "r²SCAN relaxation in our DFT code (136 atoms): 334 s on 16 vCPUs (AMD EPYC).", "r²SCAN single point in our DFT code (136 atoms): 226 s on 16 vCPUs (AMD EPYC)."]}